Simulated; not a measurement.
{"formula": "Ba3Si2P4", "space_group": "C2/c", "property": "electric field gradients and quadrupole couplings", "method": {"name": "r²SCAN+rVV10", "program": "dft", "known_error": "In our tests on 74 crystals, 83 quadrupole couplings of various elements lay typically 10% from the measured ones, and within 25% four times in five, though small ones can be far off."}, "notes": ["The gradients are for atoms at rest. Vzz is the tensor's principal value of largest size. A coupling is the size of eQVzz/h, for the isotope's tabulated quadrupole moment Q (Stone, IAEA, INDC(NDS)-0833, 2021). A site's number counts its element's sites in the structure's order."], "caution": "Some of these results are doubtful; see the notes after them.", "values": {"sites": {"Ba1": {"Vzz_1e21_V_per_m2": 18.5, "asymmetry": 0.82, "Vzz_axis": "at 65° to its shortest bond (to P)", "isotope": "137Ba", "quadrupole_coupling_size_MHz": 106, "highest_NQR_line_MHz": 58.4}, "Ba2": {"Vzz_1e21_V_per_m2": 8.04, "asymmetry": 0.1, "Vzz_axis": "at 68° to its shortest bond (to P)", "isotope": "137Ba", "quadrupole_coupling_size_MHz": 45.9, "highest_NQR_line_MHz": 23.0}, "Si": {"Vzz_1e21_V_per_m2": 3.03, "asymmetry": 0.8}, "P1": {"Vzz_1e21_V_per_m2": 4.57, "asymmetry": 0.51}, "P2": {"Vzz_1e21_V_per_m2": 7.05, "asymmetry": 0.49}}}, "structure": {"cell": {"a": 15.71, "b": 8.92, "c": 6.864, "beta": 95.62}, "sites": [["Ba", "4e", 0, 0.005, 0.25], ["Ba", "8f", 0.1254, 0.3718, 0.5376], ["Si", "8f", 0.1919, 0.1556, 0.9991], ["P", "8f", 0.0716, 0.2787, 0.0153], ["P", "8f", 0.2094, 0.0589, 0.6872]], "relaxed_in": "r²SCAN+rVV10", "starting_structure": "a calculated one from the Alexandria database"}, "ground_state": {"method": "r²SCAN+rVV10", "program": "dft", "energy_above_hull_meV_per_atom": 99, "magnetic_order": "none"}, "notes_on_the_results": {"notes": ["Where the asymmetry is near 1, Vzz's sign and axis say little.", "The remaining notes are on the crystal's structure and ground state.", "Another structure of this formula, one built by analogy with a form of Ba₃Si₂As₄, in space group C2/c too but with its atoms arranged differently, lies 94 meV per atom below the crystal.", "At its size, the gap in r²SCAN+rVV10 is typically 20 to 40% too narrow, by our tests, and can be under half the real one."]}, "run_times": {"this_property": ["r²SCAN+rVV10 single point with electric field gradients (18 atoms, 90 k-points): 12 s on 16 vCPUs (AMD EPYC)."]}}